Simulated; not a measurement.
{"formula": "C30H28N2O14Zn3", "space_group": "P-1", "property": "relaxed structure and formation energy", "method": {"name": "r²SCAN+rVV10", "program": "dft", "known_error": "On molecular and organic crystals with hydrogen in our tests, none with a Hubbard U, it put 14 formation energies 0.1 eV per atom below their measured enthalpies, and made volumes 5% too small, on average. Its competing phases and elements may have used any of our builds. Put on one zero, their energies agreed within 0.13 meV per atom in nine of ten, but about one magnetic run in fifty ended in another state."}, "notes": ["The hull is built from a list of measured and predicted phases of these elements, in the same method. Most of those were relaxed by a learned potential and then loosely by DFT, which in a few left the potential's cell as it was.", "The formation energy leaves out zero-point energy, which matters with so much hydrogen.", "An organic compound can lie far above the hull and still keep, since its bonds change only over high barriers.", "The groups are judged by their atoms' distances, and leave out bonds to metals.", "A label such as H1 counts that element's sites, in the structure's order.", "The formation energy is relative to N₂ molecules, H₂ molecules, hcp Zn, graphite and O₂ molecules.", "Our list of phases has no other structure of this formula, so none was compared.", "The gap in r²SCAN+rVV10 is typically 20 to 30% too narrow, by our tests."], "values": {"formation_energy_eV_per_atom": -0.47, "energy_above_hull_meV_per_atom": 156, "cohesive_energy_eV_per_atom": 5.03, "band_gap_eV": 2.65, "gap_is_direct": true, "least_direct_gap_eV": 2.65, "density_g_per_cm3": 1.82, "volume_Å3_per_atom": 9.91, "magnetic_order": "none", "covalent_groups_of_non_metals_per_formula_unit": {"C7H8NO2": 2, "C8H4O4": 2, "H2O": 2}, "dimensions_of_bonding": 3, "is_polar": false, "nearest_neighbours_Å": {"H–O": 0.98, "H–C": 1.08, "C–O": 1.26, "N–C": 1.35, "C–C": 1.37, "Zn–O": 1.98}, "neighbours": {"N": "3 C (1 at 1.35, 1 at 1.37 and 1 at 1.47 Å)", "H1, H2, H3, H4, H5, H6, H7, H8, H9, H12, H13 and H14": "1 C at 1.08 to 1.09 Å", "H10": "1 O at 0.98 Å, facing 1 O at 1.86 Å (O–H···O 146°)", "H11": "1 O at 0.99 Å, facing 1 O at 1.70 Å (O–H···O 163°)", "Zn1 and Zn2": "6 O at 1.98 to 2.24 Å [ZnO₆ octahedron, uneven bonds, angles 61 to 104°]", "C1, C4, C6, C11 and C12": "1 H at 1.08 Å and 2 C at 1.37 to 1.40 Å (C–C–C 120 to 121°)", "C2": "1 H at 1.08 Å, 1 N at 1.35 Å and 1 C at 1.37 Å (N–C–C 121°)", "C3 and C14": "3 C at 1.40 to 1.50 Å", "C5 and C13": "2 O at 1.26 to 1.28 Å (121 to 126° apart) and 1 C at 1.49 to 1.50 Å", "C7 and C9": "1 O at 1.30 to 1.33 Å and 2 C at 1.39 to 1.43 Å", "C8": "3 H at 1.09 Å and 1 N at 1.47 Å", "C10": "1 N at 1.37 Å and 2 C at 1.39 and 1.49 Å", "C15": "3 H (1 at 1.08 and 2 at 1.09 Å) and 1 C at 1.49 Å", "O1, O3 and O7": "1 C at 1.26 to 1.28 Å and 1 Zn at 1.98 to 2.11 Å (C–O–Zn 92 to 138°)", "O2 and O6": "1 C at 1.30 to 1.33 Å and 2 Zn at 2.04 to 2.15 Å", "O4": "2 H at 0.98 and 0.99 Å (100° apart) and 1 Zn at 2.13 Å", "O5": "1 C at 1.26 Å and 1 Zn at 2.24 Å (C–O–Zn 86°)"}, "shortest_distances_of_other_pairs_Å": {"Zn–C": 2.5, "Zn–Zn": 3.13}, "lowest_mixture_of_other_formulas": [{"formula": "C", "share_of_atoms": 0.39}, {"formula": "H2O", "space_group": "R-3", "share_of_atoms": 0.351, "formation_energy_eV_per_atom": -1.067, "structure_is_from": "the Materials Project"}, {"formula": "NH3·H2O", "space_group": "Pbca", "share_of_atoms": 0.182, "formation_energy_eV_per_atom": -0.675}, {"formula": "ZnO", "space_group": "P6_3mc", "share_of_atoms": 0.078, "formation_energy_eV_per_atom": -1.665, "structure_is_from": "the Materials Project"}], "energy_above_that_mixture_meV_per_atom": 156}, "structure": {"cell": {"a": 8.074, "b": 9.762, "c": 11.352, "alpha": 107.94, "beta": 91.18, "gamma": 114.52}, "sites": [["N", "2i", 0.1783, 0.6035, 0.1887], ["H", "2i", 0.0592, 0.4674, 0.3007], ["H", "2i", 0.0961, 0.4621, 0.7963], ["H", "2i", 0.135, 0.3124, 0.9305], ["H", "2i", 0.1666, 0.947, 0.3235], ["H", "2i", 0.1836, 0.4025, 0.5517], ["H", "2i", 0.2149, 0.4121, 0.213], ["H", "2i", 0.2574, 0.9319, 0.5297], ["H", "2i", 0.3021, 0.5909, 0.3474], ["H", "2i", 0.2635, 0.228, 0.374], ["H", "2i", 0.2933, 0.18, 0.1495], ["H", "2i", 0.3642, 0.1927, 0.0294], ["H", "2i", 0.3966, 0.2808, 0.8837], ["H", "2i", 0.44, 0.2831, 0.7332], ["H", "2i", 0.4689, 0.5343, 0.1379], ["Zn", "1a", 0, 0, 0], ["Zn", "2i", 0.3556, 0.9069, 0.8753], ["C", "2i", -0.0033, 0.6884, 0.0901], ["C", "2i", 0.0158, 0.606, 0.1635], ["C", "2i", 0.0518, 0.993, 0.6149], ["C", "2i", 0.0933, 0.9681, 0.4009], ["C", "2i", 0.1056, 0.9818, 0.7374], ["C", "2i", 0.1449, 0.9613, 0.5153], ["C", "2i", 0.1483, 0.7746, 0.0422], ["C", "2i", 0.1899, 0.5128, 0.2678], ["C", "2i", 0.3194, 0.7701, 0.0693], ["C", "2i", 0.3303, 0.6804, 0.1409], ["C", "2i", 0.3217, 0.4442, 0.5289], ["C", "2i", 0.3657, 0.3471, 0.4303], ["C", "2i", 0.4123, 0.7067, 0.7037], ["C", "2i", 0.4565, 0.5983, 0.5989], ["C", "2i", 0.5003, 0.3387, 0.8331], ["O", "2i", 0.0008, 0.9883, 0.8176], ["O", "2i", 0.141, 0.8564, 0.9724], ["O", "2i", 0.2524, 0.9675, 0.7502], ["O", "2i", 0.2638, 0.2013, 0.0749], ["O", "2i", 0.2559, 0.6573, 0.7355], ["O", "2i", 0.4609, 0.8516, 0.0211], ["O", "2i", 0.4633, 0.1502, 0.2399]], "relaxed_in": "r²SCAN+rVV10", "before_relaxation": {"source": "a measured one from the Crystallography Open Database", "space_group": "P-1", "cell": {"a": 8.127, "b": 9.909, "c": 11.353, "alpha": 107.18, "beta": 90.44, "gamma": 113.79}, "sites": [["N", "2i", 0.1771, 0.604, 0.1877], ["H", "2i", 0.0661, 0.4636, 0.2919], ["H", "2i", 0.0868, 0.4513, 0.8081], ["H", "2i", 0.1149, 0.3124, 0.9321], ["H", "2i", 0.1449, 0.9355, 0.3282], ["H", "2i", 0.2177, 0.4061, 0.5683], ["H", "2i", 0.219, 0.4278, 0.2185], ["H", "2i", 0.2341, 0.9235, 0.5206], ["H", "2i", 0.2763, 0.5781, 0.3403], ["H", "2i", 0.2885, 0.2425, 0.4027], ["H", "2i", 0.31, 0.219, 0.1593], ["H", "2i", 0.3603, 0.206, 0.0275], ["H", "2i", 0.4045, 0.2788, 0.8735], ["H", "2i", 0.4551, 0.2827, 0.7382], ["H", "2i", 0.4766, 0.5582, 0.1469], ["Zn", "1a", 0, 0, 0], ["Zn", "2i", 0.3621, 0.9088, 0.8747], ["C", "2i", 0.0001, 0.6898, 0.0877], ["C", "2i", 0.0169, 0.6063, 0.1602], ["C", "2i", 0.051, 0.9913, 0.6139], ["C", "2i", 0.0866, 0.962, 0.3979], ["C", "2i", 0.1052, 0.9791, 0.7365], ["C", "2i", 0.139, 0.9541, 0.512], ["C", "2i", 0.1524, 0.7785, 0.0427], ["C", "2i", 0.1853, 0.5105, 0.2662], ["C", "2i", 0.3215, 0.7749, 0.0725], ["C", "2i", 0.3315, 0.6847, 0.1429], ["C", "2i", 0.3326, 0.4446, 0.5408], ["C", "2i", 0.3748, 0.3472, 0.4421], ["C", "2i", 0.4136, 0.7042, 0.705], ["C", "2i", 0.4577, 0.5978, 0.599], ["C", "2i", 0.4981, 0.331, 0.828], ["O", "2i", 0.0087, 0.9956, 0.8199], ["O", "2i", 0.1468, 0.8611, 0.9734], ["O", "2i", 0.2469, 0.9571, 0.7454], ["O", "2i", 0.2569, 0.1981, 0.0737], ["O", "2i", 0.2637, 0.6555, 0.7428], ["O", "2i", 0.4647, 0.8579, 0.0261], ["O", "2i", 0.4674, 0.1557, 0.2448]]}}, "measured": ["Measured at 150 K: a = 8.127 Å, b = 9.909 Å, c = 11.353 Å, α = 107.18°, β = 90.44° and γ = 113.79° (Chem.Commun., 2013; COD 7110064). The relaxed volume is 3.5% smaller. In the measured cell, the relaxed fractional coordinates put every atom but H within 0.16 Å of its measured place, and every H within 0.34 Å. A measured place of H is often rough, above all where it was found with X-rays, which hardly see H and put it too near the atom that it is bonded to."], "notes_on_the_results": {"notes": ["DFT reaches this structure both by itself and after a learned potential has taken the relaxation's first steps. No distortion of lower symmetry was looked for, except any that an order of spins or orbitals brings, so the crystal may be unstable against one.", "Through its 6 O, Zn1 shares corners with 2 Zn (Zn–O–Zn 118°). Through its 6 O, Zn2 shares an edge with 1 Zn, and a corner with 1 Zn (Zn–O–Zn 118°). That count leaves out N and C.", "No moments survive from a start with parallel spins.", "The band gap is direct, at Γ. The conduction bands are as low at the zone-boundary point k = (0, 0, 0.5), to within 0.01 eV. Here k is in the reciprocal axes of the conventional cell."]}, "run_times": {"relaxation_and_ground_state": ["The learned potential PET-MAD, first guess at the structure, which DFT may not use (77 atoms): 51 s on 4 vCPUs (AMD EPYC).", "r²SCAN+rVV10 single point, 3 runs (77 atoms): from 17 s (18 k-points, spin-polarised) to 27 s (60 k-points) on 16 vCPUs (AMD EPYC), summing to 68 s.", "r²SCAN+rVV10 relaxation, 2 runs (77 atoms): 36 s (18 k-points, 11 steps) and 42 s (8 k-points, 13 steps) on 16 vCPUs (AMD EPYC).", "r²SCAN+rVV10 single point with band energies, 2 runs (77 atoms, 18 k-points): 19 s (bands at 17 k-points) and 37 s (bands at 69 k-points) on 16 vCPUs (AMD EPYC).", "Together these used 57 vCPU-minutes."]}}